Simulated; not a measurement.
{"formula": "CsLiSbCl6", "space_group": "P312", "property": "Bader charges", "method": {"name": "r²SCAN+rVV10, with Bader's analysis of the density", "program": "our DFT code", "known_error": "In our tests on over 100 crystals, our DFT code's and VASP's mean charges of an element differed by 0.01 e in the median, and by about 0.3 e at most, in perchlorates, where our DFT code's match a calculation with all the electrons."}, "notes": ["A Bader charge is not an oxidation state: in a salt it's usually smaller, and in an alloy it also counts how the atoms share the space.", "Our own script averages the atoms' charges, and gives any maximum of the density on a bond between two like atoms of a non-metal or metalloid to those atoms.", "The values leave out spin–orbit coupling.", "The remaining notes are on the crystal's structure and ground state.", "r²SCAN+rVV10 can choose the wrong magnetic order, or give one to a crystal that really has none."], "caution": "The crystal's structure or ground state is in some doubt; see the notes after the results.", "values": {"mean_charges_e": {"Cs": 0.9, "Li": 0.91, "Sb": 1.97, "Cl": -0.63}, "mean_basin_volumes_Å3": {"Cs": 38.7, "Li": 3.6, "Sb": 15.3, "Cl": 33.1}}, "structure": {"cell": {"a": 6.533, "c": 7.801}, "sites": [["Cs", "1a", 0, 0, 0], ["Li", "1d", "1/3", "2/3", 0.5], ["Sb", "1f", "2/3", "1/3", 0.5], ["Cl", "6l", 0.3674, 0.0029, 0.6861]], "relaxed_in": "r²SCAN+rVV10", "starting_structure": "a calculated one from the Alexandria database"}, "ground_state": {"method": "r²SCAN+rVV10", "program": "our DFT code", "energy_above_hull_meV_per_atom": 94, "magnetic_order": "antiferromagnetic", "kind_of_order_is_decided_in_this_method": false}, "notes_on_the_results": {"notes": ["The basins leave out 11% of the cell, where the density is under 0.001 electrons per bohr³.", "The remaining notes are on the crystal's structure and ground state.", "The magnetic order is undecided, since the lowest states are too close to rank with confidence.", "The gap depends on the order: in r²SCAN+rVV10 and on the same k-points, another state, with a net moment of 1.0 μB per formula unit, has a gap that is 0.12 eV narrower.", "In r²SCAN+rVV10, a gap as narrow as this crystal's is often half the real one, or less.", "By the formula's charges, its Sb has a partly filled s shell, so in the real crystal those ions may split into two valences, and have no moments. In our tests the lowest forms of BaBiO₃, SrBiO₃ and BiO₂ had two Bi sites and no moments."]}, "run_times": {"this_property": ["Our DFT code, r²SCAN+rVV10 single point with Bader charges (18 atoms, 75 k-points, spin-polarised): 34 s on 16 vCPUs (Intel Xeon)."]}}